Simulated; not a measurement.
{"formula": "Ca2Ni3IrSb4", "space_group": "P-4m2", "property": "relaxed structure and formation energy", "method": {"name": "r²SCAN", "program": "dft", "known_error": "On compounds other than oxides and halides in our tests, it missed measured formation enthalpies by 0.06 eV per atom and volumes by 1.6% on average. Its competing phases and elements may have used any of our builds. Put on one zero, their energies agreed within 0.13 meV per atom in nine of ten, but about one magnetic run in fifty ended in another state."}, "notes": ["A learned potential took the relaxation's first steps, and DFT finished it. No distortion of lower symmetry was looked for, except any that an order of spins or orbitals brings, so the crystal may be unstable against one.", "The values with spin–orbit coupling rest on a further run, with no atom moved. All the others leave it out.", "The hull is built from a list of measured and predicted phases of these elements, in the same method. Most of those were relaxed by a learned potential and then loosely by DFT, which in a few left the potential's cell as it was.", "In our tests the cohesive energies of 22 transition metals missed by 0.4 eV per atom on average, and a compound carries its elements' errors in proportion.", "The states at the Fermi level are averaged over about 0.1 eV.", "A label such as Ni1 counts that element's sites, in the structure's order.", "Our list of phases has no other structure of this formula, so none was compared."], "values": {"formation_energy_eV_per_atom": -0.521, "energy_above_hull_meV_per_atom": 57, "cohesive_energy_eV_per_atom": 4.06, "band_gap_eV": 0.0, "states_at_fermi_level_per_eV_per_atom": 0.64, "unenhanced_sommerfeld_coefficient_mJ_per_K2_per_mol_of_atoms": 1.5, "density_g_per_cm3": 7.74, "volume_Å3_per_atom": 20.08, "magnetic_order": "none", "formation_energy_with_spin_orbit_eV_per_atom": -0.515, "band_gap_with_spin_orbit_eV": 0.0, "states_at_fermi_level_with_spin_orbit_per_eV_per_atom": 0.61, "dimensions_of_bonding": 3, "is_polar": false, "nearest_neighbours_Å": {"Ni–Sb": 2.48, "Ir–Sb": 2.61, "Ca–Sb": 3.32}, "neighbours": {"Ca": "8 Sb (4 at 3.32 and 4 at 3.44 Å), 6 Ni (2 at 3.33 and 4 at 3.42 Å) and 2 Ir at 3.33 Å [1 more Sb at 3.86 Å]", "Ni1": "4 Sb at 2.61 Å, 4 Ir at 3.13 Å and 4 Ca at 3.33 Å", "Ni2": "5 Sb (1 at 2.48 and 4 at 2.55 Å) and 4 Ca at 3.42 Å", "Ir": "4 Sb at 2.61 Å, 4 Ni at 3.13 Å and 4 Ca at 3.33 Å", "Sb1 and Sb2": "4 Ni at 2.55 Å, 4 Sb at 3.13 Å and 4 Ca at 3.44 Å [distorted cuboctahedron]", "Sb3": "3 Ni (1 at 2.48 and 2 at 2.61 Å), 2 Ir at 2.61 Å and 4 Ca at 3.32 Å [1 more Ca at 3.86 Å]"}, "lowest_mixture_of_other_formulas": [{"formula": "Ca4Sb3", "space_group": "Pbam", "share_of_atoms": 0.35, "formation_energy_eV_per_atom": -1.208, "structure_is_by_analogy": true}, {"formula": "IrSb2", "space_group": "P2_1/c", "share_of_atoms": 0.3, "formation_energy_eV_per_atom": -0.434, "structure_is_from": "the Materials Project"}, {"formula": "Ni", "share_of_atoms": 0.25}, {"formula": "NiSb", "space_group": "P6_3/mmc", "share_of_atoms": 0.1, "formation_energy_eV_per_atom": -0.255, "structure_is_from": "the Materials Project"}], "energy_above_that_mixture_meV_per_atom": 57}, "structure": {"cell": {"a": 4.428, "c": 10.242}, "sites": [["Ca", "2g", 0, 0.5, 0.2424], ["Ni", "1a", 0, 0, 0], ["Ni", "2g", 0, 0.5, 0.6232], ["Ir", "1b", 0.5, 0.5, 0], ["Sb", "1c", 0.5, 0.5, 0.5], ["Sb", "1d", 0, 0, 0.5], ["Sb", "2g", 0, 0.5, 0.8651]], "relaxed_in": "r²SCAN", "before_relaxation": {"source": "a calculated one from the Alexandria database", "space_group": "P-4m2", "cell": {"a": 4.482, "c": 10.266}, "sites": [["Ca", "2g", 0, 0.5, 0.2399], ["Ni", "1a", 0, 0, 0], ["Ni", "2g", 0, 0.5, 0.6238], ["Ir", "1b", 0.5, 0.5, 0], ["Sb", "1c", 0.5, 0.5, 0.5], ["Sb", "1d", 0, 0, 0.5], ["Sb", "2g", 0, 0.5, 0.8662]]}}, "notes_on_the_results": {"notes": ["The formation energy is relative to fcc Ca, ferromagnetic fcc Ni, fcc Ir and rhombohedral Sb.", "No lower state came from starting with parallel or opposed spins."]}, "run_times": {"relaxation_and_ground_state": ["The learned potential PET-OMat, first guess at the structure, which DFT may not use (10 atoms): 11 s on 4 vCPUs (AMD EPYC).", "r²SCAN single point, 9 runs (10 atoms): from 11 s (192 k-points, light settings) to 49 s (192 k-points, spin-polarised, light settings) on 4 vCPUs (AMD EPYC), summing to 3.5 min.", "r²SCAN single point, 3 runs (20 atoms, spin-polarised, light settings): from 28 s (100 k-points) to 2.2 min (128 k-points) on 16 vCPUs (AMD EPYC), summing to 3.3 min.", "r²SCAN relaxation (10 atoms, 196 k-points, 5 steps): 14 s on 16 vCPUs (AMD EPYC).", "r²SCAN single point with band energies (10 atoms, 256 k-points, bands at 115 k-points): 14 s on 16 vCPUs (AMD EPYC).", "r²SCAN single point with density of states (10 atoms, 147 k-points, 1,176-point k-mesh for the density of states): 14 s on 16 vCPUs (AMD EPYC).", "r²SCAN+SOC single point with density of states (10 atoms, 147 k-points, 1,176-point k-mesh for the density of states): 52 s on 16 vCPUs (AMD EPYC).", "Together these used 92 vCPU-minutes."]}}